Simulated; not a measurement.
{"formula": "Ba3Pu2O7", "space_group": "C2/m", "property": "orbital make-up of the electronic states", "method": {"name": "r²SCAN+U (U = 1 eV on Pu), with Löwdin's projections of the states", "program": "dft", "known_error": "We haven't tested it with a U on an f shell, and without a U another choice of orbitals often changes a share by 10 to 60% of itself, and typically moves a centre by 0.1 eV, or by 0.3 for an early metal's d and 0.7 for a metal's p."}, "notes": ["The DFT code projects the states on free atoms' orbitals, made orthogonal by Löwdin's method, and our own script averages over energy, so counts and shares are approximate.", "A shell's centre is the mean energy of the middle 80% of its filled states, over all its element's atoms, and its marks are the means around their 10% and 90% points. Its count includes its share of the bonds, so a formally empty shell has one too.", "What a shell has below the lowest energy that is counted, as in the 2s bands of N, O and F, is left out, so its count can be short.", "Energies are from the valence-band top, and states are counted down to −12 eV, or −17 for Ba 5p. A shell may have gaps between its marks, so its centre is a mean and needn't be a level. Weight in a distant band can pull a mark far out, and the centre too.", "The U lowers the filled states of the shell that it acts on and raises the empty ones, so these figures depend on its size.", "In reality the 5f states of Pu are much changed by spin–orbit coupling and by correlation, which are left out, so their figures are only a rough guide.", "The shares of the highest filled and the lowest empty state are means over any states that are degenerate with them. Those within 0.3 eV can differ, since a flatter band nearby can outweigh that state.", "The rest of the states lies in shells that aren't named, such as most elements' outer s, or in no orbital, as between the atoms. Most metals' empty p shells aren't projected on, so their neighbours' counts and shares take in part of that weight.", "The empty d shell of Ba is projected on for the shares, and not for the counts.", "The d shells of Ba and Pu are wide enough to take in part of the neighbours' states, so their weight in the filled states can be too high.", "These states are calculated without spin–orbit coupling, which would split Ba 5p.", "The remaining notes are on the crystal's structure and ground state.", "With spin–orbit coupling a gap in r²SCAN+U is usually too narrow, so it needn't be nearer the real one than the gap without.", "r²SCAN+U can choose the wrong magnetic order, or give one to a crystal that really has none."], "caution": "The crystal's structure or ground state is in some doubt; see the notes after the results.", "structure": {"cell": {"a": 6.284, "b": 6.231, "c": 11.531, "beta": 105.58}, "sites": [["Ba", "2a", 0, 0, 0], ["Ba", "4i", 0.1764, 0, 0.3738], ["Pu", "4i", 0.399, 0, 0.8006], ["O", "2b", 0, 0.5, 0], ["O", "4i", 0.2812, 0, 0.6016], ["O", "8j", 0.1496, 0.2491, 0.8041]], "relaxed_in": "r²SCAN+U (U = 1 eV on Pu)", "starting_structure": "a calculated one from the Alexandria database"}, "values": {"filled_shells": {"Ba 5p": {"electrons_per_atom": 5.9, "centre_eV": -12.43, "lower_mark_eV": -12.8, "upper_mark_eV": -11.9}, "Pu 6d": {"electrons_per_atom": 1.5, "centre_eV": -3.64, "lower_mark_eV": -4.4, "upper_mark_eV": -2.5}, "Pu 5f": {"electrons_per_atom": 4.9, "centre_eV": -1.16, "lower_mark_eV": -3.3, "upper_mark_eV": -0.1}, "O 2p": {"electrons_per_atom": 4.9, "centre_eV": -2.76, "lower_mark_eV": -4.0, "upper_mark_eV": -1.5}}, "shares_within_0.3_eV_of_the_valence_band_top_percent": {"Pu 5f": 76, "O 2p": 20, "Ba 5d": 2, "the rest": 2}, "shares_within_0.3_eV_of_the_conduction_band_bottom_percent": {"Pu 5f": 85, "O 2p": 9, "Ba 5d": 2, "Pu 6d": 1, "the rest": 3}, "shares_of_the_highest_filled_state_percent": {"Pu 5f": 78, "O 2p": 19, "Ba 5d": 1, "the rest": 3}, "shares_of_the_lowest_empty_state_percent": {"Pu 5f": 86, "Ba 5d": 7, "O 2p": 5, "the rest": 2}}, "ground_state": {"method": "r²SCAN+U", "program": "dft", "energy_above_hull_meV_per_atom": 25, "magnetic_order": "antiferromagnetic"}, "notes_on_the_results": {"notes": ["The highest energy at which Ba 5p holds most of the states is −11.95 eV, and the next band begins 7.20 eV above that.", "The remaining notes are on the crystal's structure and ground state.", "The crystal's relaxation began in space group I4/mmm with 12 atoms in the primitive cell, and didn't keep that symmetry.", "The crystal lies 25 meV per atom above another structure of this formula, one built by analogy in space group Cmcm.", "The ground state's moments on plutonium are the spins alone, without the orbital moments that spin–orbit coupling brings. The real moments on plutonium, and their order, may be quite different, or they may vanish.", "In rougher runs, whose k-points may differ, another magnetic order lies only 1.9 meV per Pu above the one that is given, and has a gap in r²SCAN+U that is about 0.4 eV narrower.", "The electrons with a U may settle in several states, and this is the lowest that a search found in this cell. An order of f orbitals can distort a crystal far more here than it really does."]}, "run_times": {"this_property": ["r²SCAN+U single point with density of states, 2 runs (24 atoms, 48 k-points, 405-point k-mesh for the density of states, spin-polarised): 2.8 to 3.5 min each on 16 vCPUs (Intel Xeon).", "Of these, the runs added for the analysis of the shells (methods run: r²SCAN+U) used 44 vCPU-minutes.", "Of these, the runs added for the analysis of the band edges (methods run: r²SCAN+U) used 56 vCPU-minutes.", "A calculation may also rest on runs that weren't added for it."]}}